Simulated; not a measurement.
{"film": "amorphous InGaZnO₄", "defect": "an oxygen vacancy", "method": "Plane-wave PAW DFT in VASP 6.6.1, with the potentials In_d, Ga_d_GW, Zn, O and H, at 450 eV, in a periodic amorphous cell of about 72 metal atoms, made self-consistent at the one k-point (¼, ¼, ¼). Each run begins with a rough one in PBEsol, which in a charged cell gives a BRMIX warning, as it starts from neutral atoms. Every run is a single point at a structure that r²SCAN relaxed in our DFT code, in a cell that a learned potential had quenched. A defect's structure is a minimum from a search about one site. It needn't be the lowest there, nor its charge the stable one. The cell has one defect for about 100 O, and a uniform background cancels any charge. Its O are matched to the perfect film's by the least movement, which also names any vacant site, and a distance from the defect is from the nearest of that site and its H. r²SCAN and LAK are meta-GGAs, and HSE06 is a screened hybrid. A quadrupole coupling, as NMR sees it, is C_Q = eQV_zz/h, where V_zz is the largest principal value in size of the electric field gradient at the nucleus, with the atoms at rest and no spin. η is that tensor's asymmetry, from 0 to 1, and near 1 the sign of C_Q means little. Q is 2.85783 for ²H, −25.58 for ¹⁷O, 772 for ¹¹⁵In, 107 for ⁷¹Ga and 122 for ⁶⁷Zn, in mb (Pyykkö, Mol. Phys. 116, 1328, 2018), the last good to 8%. The cores are frozen, so their polarisation is left out. The atoms described are any H, any hydroxyl's O, the nearest metal to any H on metal and, where electrons are trapped, the nearby metal or pair of metals whose spheres gain most s electrons in r²SCAN. Beside an H, those must also match the metals that hold the electrons in our DFT code. If that leaves no O or no metal, the most changed one is added, which is that within 4 Å whose 1s level the defect moves most, up or down. In, Ga and Zn count as bonded to O within 2.65, 2.35 and 2.5 Å, and to H within 2.45, 2.2 and 2.25, and H to O within 1.3.", "film's_making": "The film is modelled by 8 cubic, periodic and stoichiometric cells of 168 atoms, with no surface and no hydrogen of their own. A learned potential cooled each from a melt, at 10 K/ps from 1,900 to 700 K, at no pressure. r²SCAN relaxed the cells to zero pressure, though a cube keeps a shear stress of about 1 GPa, and aged them: it put a vacancy (neutral, and +2) or a proton at each O, or a hydride beside each metal atom, relaxed, undid that and relaxed again, and kept any form that was over 0.04 eV lower with no O–O or metal–metal bond. A wider search can still find lower ones. A sputtered or ALD film isn't made so, and its structure may differ.", "known_errors": "Against PySCF's r²SCAN with all electrons in 11 small molecules, the gradients at In, Ga and Zn were on average 10 to 12% too small with the usual potentials, and 2 to 4% with semicore ones, which free the next s and p shells. With either they were about 4% too small at O, and 3% too large at H. In four cells of amorphous InGaZnO₄, semicore potentials raised In's by 10%, Ga's by 9% and Zn's by 4%. No value here is corrected for that. In five defects' cells with the usual potentials, a cutoff of 600 eV or four k-points moved an element's in r²SCAN by under 1% on average. No larger cell was tried, and no second code has repeated a film.", "lab_check": "Against seven measured couplings of Zn, Ga and O in crystalline oxides and hydroxides, r²SCAN's median miss was 20%, which misses our bar of 15%, LAK's 20% and HSE06's 18%. r²SCAN's were 20 to 26% too small at three Ga, 43% at the one Zn, and up to 17% too large at three O. With semicore potentials, which we tried afterwards, its median miss was 18%. We found none at In or H, or in a film.", "series": "Quadrupole couplings: oxygen vacancies in amorphous InGaZnO₄", "cell": {"name": "cell 2, site 164", "atoms_with_no_defect": "In24 Ga24 Zn24 O96", "side_Å": 12.93, "film's_density_g/cm³": 5.84}, "charge": "0", "metals_about_the_vacant_site_in_the_perfect_film": "InGaZn", "atoms_within_4_Å_of_the_defect_or_described_below,_by_their_numbers_in_this_cell,_xyz_in_Å": "the vacant site: 0.00 0.00 0.00; Ga 29: -0.50 0.52 -1.54; Zn 66: 1.57 -0.66 -0.59; In 11: -1.29 -1.36 1.51; O 149: -1.92 -1.98 -0.44; O 127: -0.63 0.25 2.73; O 87: 0.22 2.21 -2.07; O 107: -0.47 -0.72 -2.96; O 154: -2.34 0.90 -1.87; O 99: 2.93 -0.57 0.93; Zn 67: 1.73 2.49 -0.87; O 109: 2.72 0.92 -1.43; O 94: 0.21 -2.85 1.72; O 74: -3.07 0.25 1.29; O 159: 1.71 -2.49 -1.44; In 8: -1.94 1.81 2.13; O 80: 1.04 3.40 0.70; In 12: -3.53 -0.57 -0.71; O 119: -2.22 2.92 0.34; Zn 53: 0.27 -2.50 -2.74; Zn 49: 2.90 0.18 2.69", "about_this_form": ["In r²SCAN this form's highest filled level lies 0.3 to 0.7 eV under the conduction edge. "], "nuclei": [{"nucleus": "¹⁷O of atom 127", "is": "the most changed O within 4 Å", "neighbours_(and_how_many_O_each_metal_has)": "In at 2.11 Å (5 O), In at 2.12 Å (5 O), In at 2.13 Å (5 O)", "from_the_defect_Å": 2.81, "in_the_perfect_film": "In at 2.07 Å (5 O), In at 2.11 Å (5 O), In at 2.18 Å (6 O)", "moved_from_there_Å": 0.17, "in_the_perfect_film_in_r²SCAN": {"C_Q_MHz": 6.21, "η": 0.3}, "C_Q_MHz": {"r²SCAN": 5.96, "LAK": 5.48, "HSE06": 6.28}, "η": {"r²SCAN": 0.46, "LAK": 0.46, "HSE06": 0.47}}, {"nucleus": "⁷¹Ga of atom 29", "is": "a metal with a share of the trapped electrons", "neighbours": "O at 1.89, 1.90 and 1.91 Å; nearest metal Zn at 2.56 Å", "from_the_defect_Å": 1.7, "in_the_perfect_film": "O at 1.84, 1.84, 1.84 and 1.85 Å; nearest metal Zn at 2.94 Å", "moved_from_there_Å": 0.2, "s_electrons_gained_in_r²SCAN": 0.1, "in_the_perfect_film_in_r²SCAN": {"C_Q_MHz": 11.2, "η": 0.7}, "C_Q_MHz": {"r²SCAN": 17.2, "LAK": 17.8, "HSE06": 17.9}, "η": {"r²SCAN": 0.84, "LAK": 0.94, "HSE06": 0.91}}, {"nucleus": "⁶⁷Zn of atom 66", "is": "a metal with a share of the trapped electrons", "neighbours": "O at 2.03, 2.04 and 2.13 Å; nearest metal Ga at 2.56 Å", "from_the_defect_Å": 1.8, "in_the_perfect_film": "O at 1.96, 1.97, 2.04 and 2.11 Å; nearest metal Zn at 2.84 Å", "moved_from_there_Å": 0.19, "s_electrons_gained_in_r²SCAN": 0.06, "in_the_perfect_film_in_r²SCAN": {"C_Q_MHz": 17.8, "η": 0.55}, "C_Q_MHz": {"r²SCAN": 15.4, "LAK": 15.9, "HSE06": 16.2}, "η": {"r²SCAN": 0.06, "LAK": 0.03, "HSE06": 0.04}}], "other_atoms_within_4_Å": {"columns": "the atom (and its neighbours), its distance from the defect in Å, C_Q in MHz in the perfect film in r²SCAN, the same here in r²SCAN, LAK and HSE06, and η here in r²SCAN", "rows": ["In 11 (5 O, was 6 O) 2.41 -78 -152 -150 -160 0.60", "O 149 (In2Ga) 2.79 4.58 4.90 4.64 5.10 0.86", "O 87 (InGaZn) 3.04 5.36 -5.40 -5.04 -5.66 0.91", "O 107 (InGaZn) 3.08 4.36 3.38 3.13 3.56 0.09", "O 154 (In2GaZn) 3.12 -2.27 -2.77 -2.66 -2.76 0.21", "O 99 (Zn4) 3.13 2.35 -1.76 -1.66 -1.83 0.70", "Zn 67 (4 O) 3.15 -23.8 23.3 23.5 23.8 0.85", "O 109 (Zn4) 3.21 1.69 1.65 1.60 1.68 0.61", "O 94 (In3) 3.34 4.91 4.91 4.52 5.21 0.48", "O 74 (In3Zn) 3.34 4.89 4.77 4.43 4.98 0.47", "O 159 (GaZn2) 3.35 5.93 5.93 5.53 6.13 0.66", "In 8 (5 O) 3.40 265 258 255 273 0.29", "O 80 (InGaZn2) 3.63 -2.81 -2.77 -2.62 -2.87 0.69", "In 12 (6 O) 3.64 -150 -120 -118 -127 0.39", "O 119 (In2Zn) 3.69 5.15 5.20 4.78 5.49 0.22", "Zn 53 (4 O) 3.72 20.0 17.6 17.9 18.0 0.87", "Zn 49 (4 O) 3.96 -23.4 -22.3 -22.7 -23.4 0.85"]}, "run_times": ["r²SCAN ground state, with core levels and field gradients, in VASP, 2 runs (167 to 168 atoms): 791 to 1,333 s each on 16 vCPUs (AMD EPYC).", "LAK ground state, with core levels and field gradients, in VASP (167 atoms): 603 s on 16 vCPUs (Intel Xeon).", "HSE06 ground state, with core levels and field gradients, in VASP (167 atoms): 2,510 s on 16 vCPUs (AMD EPYC)."]}